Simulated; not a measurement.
{"formula": "YCu4P3", "space_group": "P4/mmm", "property": "optical response and colour of a metal", "method": {"name": "r²SCAN", "program": "dft", "known_error": "In our tests on 21 metals, its reflectance near 633 nm missed the measured one by 4 percentage points in the median, but by 19 to 28 in copper, TiN and AuAl₂, and in an earlier test by 38 in VN."}, "notes": ["The spectrum is that of independent particles, without local fields or spin–orbit coupling. The free electrons' damping isn't calculated, but taken as 0.1 eV. The transitions between bands are smeared by 0.1 eV, and their lifetimes, which would smooth peaks and dips, are left out.", "A reflectance is a flat surface's at normal incidence, and the colour is that of its mirror reflection in daylight. They and ε are means over polarisations. The film is free-standing and has that mean ε, and the sunlight is AM1.5G. The sphere is far smaller than the wavelength, and a value for a range is a mean over photon energy. The dip is the lowest clear local minimum from 390 to 750 nm, and its place is only rough.", "r²SCAN puts the filled d bands of Cu too high, so any transitions from them begin too low, in a true metal by some tenths of an eV.", "The lowest plasmon is taken as the first energy at which ε₁ rises through zero with an ε₂ under 2, or under 5 if that zero is sharp. The strongest peak of energy loss can lie far higher. Over 8 eV ε₁ often grazes zero, so the plasmon can be many eV wide, and another zero could have counted. Its energy hasn't been tested against measurement."], "values": {"unscreened_plasma_energy_of_free_electrons_eV": 3.33, "least_unscreened_plasma_energy_over_polarisations_eV": 3.01, "polarisation_of_plasmon_and_onset": "across c", "lowest_plasmon_eV": 18.19, "interband_onset_eV": null, "reflectance_percent": {"450 nm": 46, "550 nm": 47, "633 nm": 45, "650 nm": 46}, "permittivity_at_633_nm": {"ε1": 7.7, "ε2": 16}, "dip_in_reflectance": {"wavelength_nm": 610, "reflectance_percent": 45}, "interband_ε2": {"0.5 eV": 19, "0.75 eV": 16, "1 eV": 21, "1.25 eV": 21, "1.5 eV": 18, "2 eV": 16, "3 eV": 17, "5 eV": 8.8}, "colour_CIELAB": {"L*": 74, "a*": -2, "b*": 0, "C*": 2}, "sunlight_absorbed_by_an_opaque_piece_percent": 51, "daylight_through_a_10_nm_film_percent": 26, "width_of_hyperbolic_range_eV": 0.0, "absorption_of_a_small_sphere_in_water_um2_per_um3": {"400 to 700 nm": 12, "700 to 1350 nm": 5.2}, "mean_interband_ε2_from_800_to_2500_nm": 19}, "structure": {"cell": {"a": 3.959, "c": 7.423}, "sites": [["Y", "1a", 0, 0, 0], ["Cu", "4i", 0, 0.5, 0.3207], ["P", "1b", 0, 0, 0.5], ["P", "2h", 0.5, 0.5, 0.1502]], "relaxed_in": "r²SCAN", "starting_structure": "a calculated one from the Alexandria database"}, "ground_state": {"method": "r²SCAN", "program": "dft", "energy_above_hull_meV_per_atom": 64, "magnetic_order": "none"}, "notes_on_the_results": {"notes": ["The free electrons' plasma energy is 3.33 eV (3.5 across c and 3.0 along c). The plasmon is given for light polarised across c, where the crystal conducts best. That polarisation's ε₁ first rises through zero at 0.82 eV, but with an ε₂ of 13 that is too damped to count as a plasmon. The lowest zero that is sharp, or has little loss, is the plasmon at 18.19 eV.", "Up to 8 eV, the mean ε₂ of the transitions between bands has local peaks of 21 at 1.2 eV and 8.9 at 6.6 eV. For light polarised across c, the ε₂ of the transitions between bands is already over 1 at 0.3 eV, the lowest energy that is looked at, so no onset is given. A clear window, in which it stays under 1 just above the plasmon, is looked for only where the plasmon lies under 5 eV.", "At 633 nm, depending on the polarisation, it reflects 46% across c and 43% along c, a contrast of 3 points.", "The absorption of a small sphere of it in water has no strong, clear peak between 0.5 and 5 eV, but rises to 52 μm² per μm³ by 5 eV. The sphere's plasmon needs ε₁ near −3.5 and a small ε₂.", "From 3.01 eV to 3.52 eV, ε₁ is negative for one polarisation and positive for another, and that is the widest of several such stretches. But to count as hyperbolic it has to be larger in size than ε₂ in both, and no such range is 0.05 eV wide. Within that stretch it comes nearest at 3.11 eV, where ε is 1.5 + 16i across c and −1.3 + 15i along c."]}, "run_times": {"this_property": ["r²SCAN single point with independent-particle optics (8 atoms, 486 k-points, 94 bands, k·p interpolation between the k-points): 2.2 min on 4 vCPUs (Intel Xeon)."]}}